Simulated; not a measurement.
{"formula": "LiTlMnI4", "space_group": "I-4", "property": "altermagnetism and spin splitting", "method": {"name": "r²SCAN+U+rVV10 (U = 1.7 eV on Mn)", "program": "dft", "known_error": "Its classing of a given order agreed with a second analysis for all 137 antiferromagnets in our tests, so it is as sure as the calculated order and structure."}, "notes": ["In the calculated order, spins are opposed in all of the Mn–Mn pairs at 7.05 Å and in none at 7.74 Å. The real crystal's pattern can be another.", "The values leave out spin–orbit coupling.", "The remaining notes are on the crystal's structure and ground state.", "In our tests on five chlorides and bromides, the gap in r²SCAN with a U was up to 1.5 eV too narrow.", "With spin–orbit coupling a gap in r²SCAN+U+rVV10 is usually too narrow, so it needn't be nearer the real one than the gap without.", "r²SCAN+U+rVV10 can choose the wrong magnetic order, or give one to a crystal that really has none."], "caution": "The crystal's structure or ground state is in some doubt; see the notes after the results.", "values": {"is_altermagnet": false, "largest_spin_moment_within_a_sphere_μB": 4.56}, "structure": {"cell": {"a": 7.739, "c": 8.877}, "sites": [["Li", "2a", 0, 0, 0], ["Tl", "2b", 0, 0, 0.5], ["Mn", "2c", 0, 0.5, 0.25], ["I", "8g", 0.2002, 0.2224, 0.1612]], "relaxed_in": "r²SCAN+U+rVV10 (U = 1.7 eV on Mn)", "starting_structure": "a calculated one from the Alexandria database"}, "ground_state": {"method": "r²SCAN+U+rVV10", "program": "dft", "energy_above_hull_meV_per_atom": 69, "magnetic_order": "antiferromagnetic"}, "notes_on_the_results": {"notes": ["It isn't an altermagnet, since a translation takes one spin's atoms to the other's, which makes the two spins' bands the same at every k-point. None of the orders that were searched is one.", "The remaining notes are on the crystal's structure and ground state.", "The crystal's relaxation moved far from the starting structure.", "The spins lie 7.0 Å or more apart and hardly couple, so they would be paramagnetic at all but the lowest temperatures."]}}